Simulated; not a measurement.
{"formula": "V3SIBr6", "space_group": "Cm", "property": "magnetic ground state among collinear orders", "method": {"name": "r²SCAN+U+rVV10 (U = 1 eV on V)", "program": "dft", "known_error": "On oxides and halides with a U in our tests, it told rightly whether a magnet has a net moment or is an antiferromagnet in 158 of 184, missed measured ordered moments by 0.3 μB on average, and gave an order to 10 of 11 that really have none. Its competing phases and elements may have used any of our builds. Put on one zero, their energies agreed within 0.13 meV per atom in nine of ten, but about one magnetic run in fifty ended in another state."}, "notes": ["The moments are spins alone, and a site's is that within a sphere whose radius is about 0.4 of its atom's shortest bond.", "A label such as V2 counts that element's sites, in the structure's order.", "The values with spin–orbit coupling rest on a further run, with no atom moved and the spins started along c. All the others leave it out.", "In our tests on five chlorides and bromides, the gap in r²SCAN with a U was up to 1.5 eV too narrow.", "With a U, an order of the d orbitals can distort a crystal far more than it really does."], "caution": "Some of these results are doubtful; see the notes after them.", "structure": {"cell": {"a": 13.011, "b": 7.313, "c": 6.175, "beta": 90.67}, "sites": [["V", "2a", 0, 0, 0], ["V", "4b", 0.2417, 0.2313, 0.9934], ["S", "2a", 0.16, 0, 0.7942], ["I", "2a", 0.8279, 0, 0.2737], ["Br", "2a", 0.3247, 0, 0.2477], ["Br", "2a", 0.6649, 0, 0.7781], ["Br", "4b", 0.0813, 0.2417, 0.2377], ["Br", "4b", 0.4109, 0.2528, 0.7781]], "relaxed_in": "r²SCAN+U+rVV10 (U = 1 eV on V)", "starting_structure": "a calculated one, made by putting other elements into a structure from the Materials Project or the Crystallography Open Database and relaxing it with the learned potential PET-OMat"}, "values": {"magnetic_order": "ferromagnetic", "kind_of_order_is_decided_in_this_method": false, "net_moment_μB_per_formula_unit": 6.0, "magnetisation_T": 0.24, "site_moments_μB": {"V2": 1.8, "V1": 1.85, "S": -0.11, "I": -0.04, "Br4": -0.04, "Br2": -0.03, "Br3": -0.03, "Br1": -0.04}, "with_spin_orbit": {"sizes_of_spin_moments_μB": {"V": 1.82}, "net_spin_moment_μB_per_formula_unit": 6.0}, "without_it_on_the_same_k_points": {"sizes_of_spin_moments_μB": {"V": 1.82}, "net_spin_moment_μB_per_formula_unit": 6.0}, "list_of_orders": [{"order": "parallel spins", "energy_meV_per_magnetic_atom": 0}, {"order": "spins opposed in none of the V–V pairs at 3.50 Å, none at 3.91 Å and all at 6.17 Å", "energy_meV_per_magnetic_atom": 0.7}, {"order": "spins opposed in none of the V–V pairs at 3.50 Å, 2/3 at 3.91 Å and none at 6.17 Å", "energy_meV_per_magnetic_atom": 2.5}, {"order": "spins opposed in none of the V–V pairs at 3.50 Å, 2/3 at 3.91 Å and all at 6.17 Å", "energy_meV_per_magnetic_atom": 2.7}]}, "ground_state": {"method": "r²SCAN+U+rVV10", "program": "dft", "energy_above_hull_meV_per_atom": 42}, "notes_on_the_results": {"notes": ["By their coarse meshes of k-points, the list's energies can be several meV off.", "The crystal's relaxation began in space group P3m1 with 11 atoms in the primitive cell, and didn't keep that symmetry.", "The magnetic order is undecided, since an order that lay near or below parallel spins in rougher runs has no final run on this structure. The values are for the lowest that has one.", "This is the lowest state found from 15 collinear starts. The list's distances and energies, per V, are from rougher runs with fewer k-points, on the structure to which parallel spins first relaxed. With the two compared states relaxed and with the full k-points, the best other state (spins opposed in 2/3 of the pairs at 3.50 Å, none at 3.91 Å and none at 6.17 Å) lies 3.5 meV per V higher. The list leaves out further states, from +3.5 up.", "Parallel spins gain 13.6 meV per V by a distortion that changes the crystal's symmetry, to which an opposed order led.", "Another order, which lay 0.7 meV per V above parallel spins in the rougher runs, has no final run on this state's structure. So their lead may be smaller.", "The electrons with a U may settle in several states, and this is the lowest that a search found in this cell. The orbitals with a U have less symmetry than the starting structure, and the atoms were free to follow."]}}